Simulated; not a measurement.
{"formula": "BaAg2SiSe3S", "space_group": "P1", "property": "lattice thermal conductivity", "of": {"temperature_K": 600}, "method": {"name": "the phonons' Boltzmann equation with three-phonon, four-phonon and isotope scattering, and wave-like tunnelling between branches, on forces from r²SCAN+rVV10", "program": "The DFT code, phono3py 4.13 and FourPhonon 1.3, with our own scripts for the force constants", "known_error": "In our tests near 300 K, some in PBEsol, crystals that were too anharmonic for this method or had imaginary modes came out at 0.3 to 4 times the measured value."}, "notes": ["Se and S are ordered here on sites with like surroundings, over which a real sample may mix them at random. The conductivity is the ordered model's. Scattering by disorder is left out, so the disordered alloy's may be several times lower, above all where it mixes unlike masses.", "An element's sites are numbered in the order in which the structure lists them.", "Wavevectors q are in the reciprocal axes of the conventional cell.", "The remaining notes are on the crystal's structure and ground state.", "r²SCAN+rVV10 puts Cu's and Ag's filled d levels too high, so such a compound's gap is typically 0.6 to 1.1 eV too narrow, and can close."], "caution": "Some of these results are doubtful; see the notes after them.", "structure": {"cell": {"a": 6.339, "b": 6.43, "c": 6.42, "alpha": 112.78, "beta": 114.26, "gamma": 101.07}, "sites": [["Ag", "1a", 0, 0, 0], ["Ag", "1a", 0.3669, 0.3692, 0.9712], ["Ba", "1a", 0.1791, 0.6934, 0.476], ["Si", "1a", 0.6983, 0.1868, 0.4789], ["Se", "1a", 0.3526, 0.8413, 0.1019], ["Se", "1a", 0.6511, 0.5294, 0.4799], ["Se", "1a", 0.7193, 0.2191, 0.8541], ["S", "1a", 0.0312, 0.1668, 0.4844]], "relaxed_in": "r²SCAN+rVV10", "starting_structure": "a calculated one from the Open Quantum Materials Database"}, "values": {"conductivity_W_per_m_K": null}, "ground_state": {"method": "r²SCAN+rVV10", "program": "dft", "energy_above_hull_meV_per_atom": 8, "magnetic_order": "none"}, "notes_on_the_results": {"notes": ["The conductivity isn't settled, since at 600 K the calculated widths of its phonons are on average 24.3% of their frequencies, counting none as over 100%, and we trust this perturbation theory only up to 8%. Without four-phonon scattering, whose calculated rates are unsure once they are so high, the mean width would be 8.4%. The fitted force constants give no imaginary phonon.", "The solution itself came to 0.37 W/(m K), as a mean over directions. That and the figures below may be far off, and count as no values. In our tests, crystals that were too anharmonic mostly came out at 0.4 to 0.9 times their measured conductivities, but CuI at 4 times. The force constants were fitted to the forces in 296 randomly displaced supercells, with Born charges found by perturbation theory with r²SCAN.", "By direction, the solution came to 0.38 W/(m K) along a, 0.35 along b and 0.37 along c, and its principal values are 0.28, 0.32 and 0.51. The lowest lies 21° from the normal to a and c.", "The heat capacity is 1.63 MJ/(m³ K). In displacements as large as classical thermal motion's, the cubic forces are 29% of the harmonic ones. The strongest bonds set that figure, which says little of a loosely held atom. Over all the modes, most of which carry little heat, the phonons' widths are on average 24.3% of their frequencies, and would be 8.4% without four-phonon scattering. Four-phonon collisions make 37% of the scattering of those that carry the heat.", "Half of the heat is carried by phonons below 25 cm⁻¹, and nine tenths below 145, in a spectrum that reaches 515 and whose widest gap runs from 275 to 401. Half is carried by free paths of over 3.5 nm, in modes that hold 0.63% of the heat capacity. Half is carried by phonons that are faster than 1.6 km/s, and half by those that live longer than 2.3 ps. These medians follow whichever modes still carry the heat, so more scattering can raise them.", "By frequency, in steps of 50 cm⁻¹ from zero, the shares of the heat are 62, 19, 9, 4, 0, 0, 0, 0 and 3%, with 2% above 450. By branch, counted from the lowest at each wavevector, the first 6 carry 20, 26, 16, 0, 1 and 3%, and the other 18 together 34%.", "These are the 8 modes with the largest shares of the heat on this mesh of 1,331 wavevectors, each with its number of equivalent wavevectors, its frequency, speed and lifetime, and their joint share: branch 3 at q = (0, 1/11, −1/11), ×2, 22 cm⁻¹, 3.8 km/s, 7.5 ps, 3.7%; branch 3 at q = (1/11, 0, 0), ×2, 21 cm⁻¹, 3.7 km/s, 6.8 ps, 3.2%; branch 2 at q = (0, 0, 1/11), ×2, 12 cm⁻¹, 1.9 km/s, 21 ps, 2.4%; branch 3 at q = (1/11, −1/11, 0), ×2, 25 cm⁻¹, 3.9 km/s, 4.2 ps, 2.1%; branch 2 at q = (1/11, 0, −1/11), ×2, 12 cm⁻¹, 2.0 km/s, 14 ps, 1.9%; branch 2 at q = (0, 1/11, 0), ×2, 11 cm⁻¹, 2.1 km/s, 12 ps, 1.7%; branch 3 at q = (1/11, 0, −1/11), ×2, 18 cm⁻¹, 3.0 km/s, 5.3 ps, 1.6%; branch 2 at q = (0, 1/11, −1/11), ×2, 11 cm⁻¹, 2.0 km/s, 12 ps, 1.5%. The modes nearest Γ also stand for the longer waves that the mesh misses, so their shares, and those of the lowest frequencies, depend on the mesh. The four-phonon rates are sampled at random, so the lifetime and share of a mode that is scattered mostly that way can be far off.", "It would be 40% higher without four-phonon scattering, 1% higher with one isotope of each element, and the same by relaxation times. Tunnelling between modes gives 55% of it, or 0.21 W/(m K), which is left out of the shares of the heat above. Our own correction for the longest sound waves, which phono3py's mesh samples poorly, gives 6% of the conductivity. In grains of 100 nm, whose walls scatter every phonon, it is 0.36 W/(m K), or 97% as much. That includes 0.21 W/(m K) of tunnelling, which was calculated again with the walls' scattering added to the modes' widths. Of the heat in those grains, tunnelling aside, half is carried below 28 cm⁻¹ and nine tenths below 156, and the lowest three branches carry 58%. With tunnelling, the conductivity within such a grain is 0.36 W/(m K) along a, 0.33 along b and 0.35 along c. Tunnelling isn't calculated again for the mean values without four-phonon scattering and with one isotope of each element, but is held at 0.21 W/(m K).", "By the fitted force constants, the lowest optical mode at Γ is 37 cm⁻¹, with 37% of its kinetic energy on Ba, 34% on Ag (26% on Ag1) and 27% on Se (12% on Se3); and the lowest mode of the waves that double the cell, at q = (1/2, 1/2, 0), is 30 cm⁻¹, with 65% of its kinetic energy on Ag (38% on Ag1 and 27% on Ag2) and 27% on Se (11% on Se3). Under 40 cm⁻¹ the fit can be off by tens of cm⁻¹, and can hide a weak instability. A mode can be low because its atoms are heavy, so these shares needn't show which atom is held most loosely.", "At 600 K its phonons are strongly damped. Heat then also shifts their frequencies, which is left out, and can change the value by a third or more.", "A separate calculation of its harmonic spectrum, by frozen waves, found no imaginary mode at its own wavevectors."]}, "run_times": {"this_property": ["Drawing of randomly displaced supercells: 2 s on 4 vCPUs (AMD EPYC).", "r²SCAN+rVV10 single point, 218 runs: from 5 s (32 atoms, 12 k-points) to 31 s (40 atoms, 9 k-points) on 16 vCPUs, summing to 39 min.", "r²SCAN+rVV10 single point, 82 runs (24 atoms): from 10 s (9 k-points) to 26 s (12 k-points) on 4 vCPUs, summing to 23 min.", "r²SCAN DFPT permittivity and Born charges with their ground state (8 atoms, 5×5×5 k-mesh, further k-points of its own for the field's response): 51 s on 16 vCPUs (AMD EPYC).", "phono3py and FourPhonon, phonon Boltzmann transport with three-phonon scattering and randomly sampled four-phonon processes, after a fit of force constants to given forces (8 atoms, 1,331 three-phonon q-points): 15 min on 16 vCPUs (Intel Xeon).", "Together these used 16 vCPU-hours."]}}